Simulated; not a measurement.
{"material": "amorphous SiO₂/largely crystalline HfO₂ with an oxide layer of 75% Zr and 25% Al", "family": "dipole layers between amorphous silica and largely crystalline hafnia", "design": {"dopant": "Zr", "codopant": "Al", "share": 25}, "added_cations_1e14_per_cm2": {"Al": 1.81, "Zr": 5.44}, "method": "Learned potentials made this structure. NEP89 quenched the two films, and PET-MAD relaxed them, and then, with every mass set to 25 u, melted the middle of the stack at 5000 K, held it at 3200 K for 4.5 ps, cooled it to 1400 K in 9 ps and then to 100 K, and relaxed it. r²SCAN at 500 eV (PAW, Γ point, dipole correction) then relaxed it for up to 12 steps, towards 0.12 eV/Å. Atoms tagged 0 stayed where the potentials put them, and those tagged 2 moved as one body. The undoped stacks' and crystalline oxides' values were calculated beforehand in the DFT code, with the same PAW files. A threshold shift is the vacuum step of a blank, which is the same stack with a layer of HfO₂, less this stack's.", "check_against_measurements": "This method missed its check: for six elements, differences between mean shifts were 0.32 V off, where 0.25 was allowed and predicting no change gives 0.44. That supports a large change's direction, and not its size. The other quantities are unchecked. Measured with Al alone, in other stacks: +40 mV for each 10¹⁴/cm² (Suarez-Segovia et al., IEEE Electron Device Letters), and +0.12 V for 0.56 nm of its oxide (Zheng et al., IEEE Transactions on Electron Devices, 2022). No measured shift was compared for Zr.", "limits": "There is no silicon channel, gate metal or fixed charge, and the layer was put at the interface by hand. The potentials have no explicit long-range electrostatics. PET-MAD's energies favour large dipoles more than r²SCAN's do, so it probably exaggerates differences between layers. The slab's free faces can set its gap. The melt's height is fixed by an assumed volume for each oxide, which the added thickness mostly repeats.", "note": "This is one small glass. Its step scatters from glass to glass by 0.6 to 1.2 V, depending on the layer, so only the mean of many is a prediction. A state's shares are as the DFT code divides it among the atoms, and another division would give other shares.", "zero_of_the_shifts": "The blank only adds HfO₂ to HfO₂, which should shift nothing, yet its vacuum step lies 0.26 ± 0.05 V from that of the stack with no layer, for an unknown cause. So the zero of these shifts is unsure by about that much, and those from the blank were mostly more negative than the measured ones. This layer's mean shift is negative from the blank and positive from the stack with no layer, so the calculation doesn't show which way it moves a threshold.", "threshold_shift_of_all_cells_V": {"mean": -0.049, "standard_error": 0.066, "cells": 128, "mean_from_the_stack_with_no_layer": 0.216}, "r2SCAN": {"vacuum_step_hafnia_less_silica_eV": -0.85, "slab_gap_eV": 4.236, "highest_filled_state_shares": {"O": 0.95, "Si": 0.0, "Hf": 0.03, "Zr": 0.02, "Al": 0.0}, "lowest_empty_state_shares": {"O": 0.36, "Si": 0.01, "Hf": 0.15, "Zr": 0.47, "Al": 0.0}, "threshold_shift_V": -0.777, "largest_force_left_eV_per_angstrom": 0.326, "dopants": {"Al": {"effective_coordination_number": 3.99, "oxygen_bond_angstrom": 1.771, "share_of_its_oxygens_on_Si": 0.29, "share_of_its_oxygens_on_Hf": 0.43}, "Zr": {"effective_coordination_number": 5.17, "oxygen_bond_angstrom": 2.075, "share_of_its_oxygens_on_Si": 0.38, "share_of_its_oxygens_on_Hf": 0.46}}, "Si_O_Si_bridges": 42, "oxygens_on_one_Si": 12, "O_O_bonds": 0}, "structure_from_the_learned_potentials": {"cell_angstrom": [10.5, 10.5, 29.0], "elements": "O O O Si O Si Si Si O O O O O O Si O Si Si O O O O O O Si O Si O O Si Si Si O Si O O O Si Si O O O O O O O O Si O O O Si O Si O O O O O O Si O Si O Si O Si O Si O Si O O O O O O O Hf O O O O O O Hf Hf Hf O Hf O Hf O O Hf O O O O O O O O O O Hf O O Hf O O O O Hf O Hf Hf O O O O Hf O Hf O O Hf O O O Hf Hf O O Hf Hf Hf Hf O Hf Hf O O Hf Zr O Zr O O O O Al Zr Zr O O O O O Zr O O O Zr O Al O", "tags": "10100011111111100111100011000101010111110011101110101110000000100111000011211211212212221111122212121121122211221111222221211221111121222221222111111111111111111111111", "positions_angstrom": [[4.02, 7.631, 10.819], [4.009, 0.845, 5.78], [1.038, 10.264, 11.253], [4.506, 9.771, 5.895], [3.148, 3.468, 6.248], [2.521, 4.906, 6.844], [3.415, 4.799, 9.754], [9.021, 2.984, 9.317], [7.395, 0.608, 11.488], [10.282, 3.013, 10.348], [6.7, 2.693, 12.821], [1.551, 7.77, 11.956], [8.785, 5.828, 15.808], [8.692, 6.189, 12.937], [6.837, 2.12, 11.331], [4.399, 2.02, 8.14], [7.486, 9.611, 6.087], [4.059, 1.989, 9.752], [9.525, 3.03, 13.02], [3.149, 0.81, 10.371], [7.612, 8.636, 12.25], [7.993, 0.663, 5.945], [10.472, 0.589, 6.33], [8.596, 8.468, 5.672], [6.572, 9.71, 11.549], [6.601, 6.641, 11.235], [9.773, 7.464, 6.228], [3.448, 8.718, 5.184], [9.188, 4.302, 8.358], [2.182, 0.807, 11.698], [3.411, 1.947, 6.843], [7.354, 7.048, 12.622], [0.634, 7.739, 5.339], [0.202, 3.182, 11.92], [2.069, 1.305, 7.501], [2.391, 5.715, 10.684], [10.3, 8.411, 15.856], [0.322, 8.978, 11.891], [3.926, 3.525, 15.231], [7.738, 2.986, 10.291], [2.666, 6.396, 6.136], [0.243, 10.16, 8.725], [9.962, 8.434, 10.567], [3.102, 3.28, 10.041], [1.486, 2.214, 12.09], [9.349, 5.873, 6.155], [6.038, 9.584, 9.97], [2.435, 7.372, 10.628], [1.711, 7.954, 9.338], [8.902, 1.745, 8.224], [5.391, 2.094, 10.61], [9.834, 4.478, 6.869], [4.896, 5.218, 10.18], [6.697, 2.489, 14.45], [0.677, 4.683, 12.443], [1.863, 9.152, 7.024], [10.144, 7.732, 7.805], [6.03, 9.548, 5.314], [9.42, 3.087, 6.064], [0.948, 4.583, 7.018], [9.185, 1.55, 6.623], [3.348, 5.159, 8.201], [5.351, 6.768, 10.275], [7.209, 9.273, 7.649], [2.166, 7.961, 5.91], [5.097, 2.477, 14.854], [0.19, 8.569, 9.102], [7.287, 1.084, 15.054], [1.078, 0.036, 7.386], [4.611, 9.432, 7.493], [5.838, 8.989, 8.447], [5.655, 7.423, 8.836], [8.352, 9.909, 17.636], [3.746, 7.569, 16.749], [1.66, 4.312, 23.764], [2.65, 2.779, 15.912], [2.843, 7.622, 19.763], [4.099, 0.803, 23.814], [9.765, 0.845, 18.258], [5.72, 4.173, 20.114], [1.695, 2.566, 21.807], [7.4, 3.901, 14.985], [1.659, 0.812, 23.76], [6.912, 7.807, 23.764], [0.728, 0.865, 20.065], [5.537, 4.306, 22.29], [0.288, 4.309, 22.288], [8.205, 6.056, 23.388], [8.554, 2.481, 17.942], [7.289, 2.626, 19.635], [4.988, 9.968, 15.526], [1.299, 6.107, 19.496], [0.52, 4.311, 20.226], [4.102, 4.305, 23.814], [5.536, 0.805, 22.291], [9.35, 0.808, 23.816], [1.271, 7.259, 17.714], [1.697, 9.557, 21.806], [8.385, 0.765, 19.835], [9.352, 4.307, 23.814], [0.25, 9.558, 18.298], [0.326, 7.808, 20.206], [9.668, 2.56, 21.998], [5.769, 0.747, 20.143], [8.147, 7.705, 19.179], [8.203, 9.555, 23.39], [9.673, 9.56, 22.0], [4.42, 2.555, 22.001], [7.257, 9.497, 19.607], [4.656, 4.581, 16.305], [6.947, 6.058, 21.805], [9.671, 6.058, 21.995], [10.003, 5.833, 18.331], [4.554, 4.209, 18.352], [5.824, 7.992, 20.158], [9.013, 4.406, 17.388], [8.202, 2.557, 23.391], [4.422, 9.554, 21.998], [6.948, 9.552, 21.807], [6.911, 4.309, 23.761], [1.661, 7.806, 23.758], [4.708, 0.884, 18.52], [1.698, 6.054, 21.802], [6.758, 5.913, 15.661], [8.237, 4.366, 19.719], [4.422, 6.055, 21.998], [0.286, 0.811, 22.291], [5.846, 9.651, 18.055], [3.271, 9.956, 18.715], [3.523, 2.351, 19.12], [1.62, 9.349, 19.727], [1.663, 2.784, 19.669], [9.353, 7.805, 23.81], [5.86, 2.492, 18.073], [0.288, 7.806, 22.286], [5.54, 7.804, 22.291], [2.952, 6.054, 23.386], [2.952, 2.557, 23.389], [4.102, 7.804, 23.814], [6.971, 5.994, 19.596], [2.953, 9.554, 23.388], [6.945, 2.556, 21.808], [6.908, 0.806, 23.761], [4.356, 8.018, 18.535], [6.861, 9.811, 16.089], [2.077, 9.42, 15.151], [9.718, 7.86, 17.652], [0.729, 2.367, 17.962], [10.325, 9.351, 13.349], [3.445, 4.368, 13.924], [5.1, 6.134, 18.664], [0.944, 2.415, 16.176], [1.966, 7.535, 15.82], [3.921, 9.383, 13.968], [0.134, 0.839, 15.939], [7.127, 5.207, 17.633], [7.099, 7.848, 16.211], [3.271, 7.362, 14.016], [1.022, 6.006, 14.659], [2.311, 5.76, 13.192], [2.647, 4.668, 18.86], [6.353, 6.721, 13.864], [2.904, 0.296, 13.023], [9.643, 4.803, 14.094], [5.307, 9.637, 12.542], [0.361, 9.864, 14.976], [10.295, 3.723, 15.838]]}, "structure_after_r2SCAN": {"cell_angstrom": [10.5, 10.5, 29.0], "elements": "O O O Si O Si Si Si O O O O O O Si O Si Si O O O O O O Si O Si O O Si Si Si O Si O O O Si Si O O O O O O O O Si O O O Si O Si O O O O O O Si O Si O Si O Si O Si O Si O O O O O O O Hf O O O O O O Hf Hf Hf O Hf O Hf O O Hf O O O O O O O O O O Hf O O Hf O O O O Hf O Hf Hf O O O O Hf O Hf O O Hf O O O Hf Hf O O Hf Hf Hf Hf O Hf Hf O O Hf Zr O Zr O O O O Al Zr Zr O O O O O Zr O O O Zr O Al O", "tags": "10100011111111100111100011000101010111110011101110101110000000100111000011211211212212221111122212121121122211221111222221211221111121222221222111111111111111111111111", "positions_angstrom": [[4.122, 7.553, 10.849], [4.009, 0.845, 5.78], [1.084, 10.206, 11.185], [4.506, 9.771, 5.895], [3.148, 3.468, 6.248], [2.521, 4.906, 6.844], [3.442, 4.772, 9.738], [9.055, 2.975, 9.299], [7.359, 0.587, 11.5], [10.367, 2.949, 10.254], [6.753, 2.786, 12.738], [1.603, 7.762, 11.859], [8.647, 5.843, 15.478], [8.909, 6.251, 12.666], [6.86, 2.114, 11.295], [4.399, 2.02, 8.14], [7.486, 9.611, 6.087], [4.074, 1.982, 9.744], [9.585, 3.104, 12.892], [3.184, 0.779, 10.331], [7.558, 8.549, 12.12], [7.993, 0.663, 5.945], [10.472, 0.589, 6.33], [8.596, 8.468, 5.672], [6.524, 9.696, 11.576], [6.873, 6.524, 10.88], [9.773, 7.464, 6.228], [3.448, 8.718, 5.184], [9.188, 4.302, 8.358], [2.217, 0.744, 11.652], [3.411, 1.947, 6.843], [7.486, 6.922, 12.332], [0.634, 7.739, 5.339], [0.287, 3.157, 11.816], [2.069, 1.305, 7.501], [2.429, 5.747, 10.593], [10.281, 8.242, 15.62], [0.345, 8.921, 11.792], [3.802, 3.42, 14.864], [7.788, 2.967, 10.278], [2.666, 6.396, 6.136], [0.243, 10.16, 8.725], [9.989, 8.367, 10.496], [3.102, 3.265, 10.042], [1.505, 2.128, 12.073], [9.349, 5.873, 6.155], [5.957, 9.591, 9.991], [2.53, 7.403, 10.554], [1.793, 7.993, 9.278], [8.902, 1.745, 8.224], [5.415, 2.102, 10.574], [9.834, 4.478, 6.869], [4.927, 5.156, 10.177], [6.618, 2.438, 14.331], [0.816, 4.654, 12.253], [1.863, 9.152, 7.024], [10.144, 7.732, 7.805], [6.03, 9.548, 5.314], [9.42, 3.087, 6.064], [0.948, 4.583, 7.018], [9.185, 1.55, 6.623], [3.348, 5.159, 8.201], [5.44, 6.685, 10.225], [7.209, 9.273, 7.649], [2.166, 7.961, 5.91], [4.989, 2.372, 14.57], [0.239, 8.562, 9.064], [7.205, 0.984, 14.775], [1.078, 0.036, 7.386], [4.611, 9.432, 7.493], [5.838, 8.989, 8.447], [5.655, 7.423, 8.836], [8.286, 9.746, 17.271], [3.727, 7.731, 16.407], [1.526, 4.153, 23.377], [2.452, 2.7, 15.404], [2.729, 7.482, 19.486], [3.965, 0.644, 23.427], [9.711, 0.722, 17.914], [5.585, 4.01, 19.746], [1.562, 2.406, 21.42], [7.264, 3.75, 15.075], [1.525, 0.653, 23.373], [6.778, 7.647, 23.378], [0.63, 0.721, 19.7], [5.403, 4.147, 21.904], [0.155, 4.15, 21.901], [8.071, 5.896, 23.001], [8.449, 2.31, 17.581], [7.131, 2.404, 19.249], [4.768, 10.408, 15.803], [1.201, 5.909, 19.185], [0.389, 4.118, 19.85], [3.968, 4.146, 23.428], [5.403, 0.645, 21.904], [9.216, 0.649, 23.429], [1.274, 7.08, 17.448], [1.564, 9.398, 21.419], [8.317, 0.61, 19.49], [9.219, 4.148, 23.427], [0.207, 9.439, 17.92], [0.176, 7.653, 19.789], [9.534, 2.401, 21.611], [5.687, 0.62, 19.674], [8.016, 7.558, 18.793], [8.069, 9.396, 23.003], [9.539, 9.401, 21.614], [4.286, 2.396, 21.614], [7.162, 9.386, 19.298], [4.426, 4.472, 15.987], [6.813, 5.898, 21.418], [9.537, 5.898, 21.608], [9.923, 5.659, 17.94], [4.441, 4.018, 17.996], [5.73, 7.806, 19.825], [8.759, 4.267, 17.056], [8.068, 2.398, 23.004], [4.288, 9.395, 21.611], [6.814, 9.392, 21.42], [6.778, 4.15, 23.374], [1.527, 7.647, 23.371], [4.597, 0.67, 17.867], [1.564, 5.895, 21.415], [6.64, 5.863, 15.297], [8.054, 4.21, 19.241], [4.288, 5.896, 21.611], [0.152, 0.651, 21.904], [5.809, 9.409, 17.791], [3.211, 9.823, 18.44], [3.4, 2.155, 18.514], [1.543, 9.204, 19.363], [1.616, 2.627, 19.296], [9.219, 7.646, 23.424], [5.781, 2.357, 17.667], [0.155, 7.647, 21.899], [5.406, 7.645, 21.904], [2.819, 5.895, 23.0], [2.818, 2.397, 23.002], [3.968, 7.645, 23.428], [6.787, 5.873, 19.228], [2.819, 9.394, 23.002], [6.811, 2.396, 21.421], [6.775, 0.646, 23.374], [4.259, 7.892, 18.278], [6.788, 9.806, 15.867], [1.981, 9.438, 15.016], [9.692, 7.673, 17.448], [0.654, 2.238, 17.616], [10.248, 9.288, 13.198], [3.515, 4.312, 13.531], [4.888, 5.985, 18.334], [0.788, 2.35, 15.837], [1.907, 7.496, 15.604], [3.908, 9.455, 14.127], [-0.048, 0.771, 15.667], [6.957, 5.261, 17.276], [6.687, 7.899, 15.504], [3.29, 7.408, 13.861], [1.104, 5.93, 14.449], [2.422, 5.793, 12.965], [2.564, 4.485, 18.616], [6.405, 6.301, 13.381], [2.97, 0.209, 12.947], [9.792, 4.894, 13.894], [5.39, 9.641, 12.746], [0.24, 9.763, 14.818], [10.186, 3.702, 15.599]]}, "run_times": ["melt and quench of 2 cells with the learned potential PET-MAD, 64 runs (167 atoms): 2,811 to 7,148 s each on 4 vCPUs (AMD EPYC, Intel Xeon).", "r²SCAN relaxation, 128 runs (167 atoms): 130 to 963 s each on 16 vCPUs (AMD EPYC, Intel Xeon).", "HSE06 single point, 4 runs (167 atoms): 444 to 1,041 s each on 16 vCPUs (AMD EPYC, Intel Xeon)."]}